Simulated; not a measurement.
{"series": "Core levels after a step on several surfaces: first AlCl₃ monomer binds at X–H and loses Cl as HCl; and in this step H₂O replaces the grafted group's Cl with OH, releasing HCl", "what_changes": "the surface", "about": "These values are gathered from the members' own records, and the series may have further members that aren't given here. A pair of members is compared in the methods that have both. The methods disagree on it if two put it in opposite orders, each by more than any stated margin, and it's otherwise too close to tell if one is within that margin. Signs are counted likewise. A percentage is null where the mean size is within the margin. Agreement between methods doesn't show that they're right.", "quantities": [{"quantity": "Al 2p3/2 binding energy from the clean face's vacuum level, in eV", "methods_and_checks": ["Plane-wave PAW DFT in VASP 6.6.1, as the difference of total energies with and without a core hole, corrected on a surface for the hole's periodic images. Each functional takes the same structure, which r²SCAN+rVV10 in our DFT code relaxed, mostly from a learned potential's proposal. Each element's binding energies are tied to one measured line, so the functionals' agreement on their size shows little, and it's their changes between members that test them. The runs have a frozen core, and on our test molecules r²SCAN's 2p shifts of Al, Si, P and S were on average 6 to 7% larger than all-electron PySCF's, by up to 0.6 eV, and some metals' were off by as large a share or more. A small shift whose initial- and final-state parts nearly cancel can be off by a larger one. A member with unlike atoms of an element gives the sort that its note names. Unless the quantity names an element, that atom can be of another element from one member to the next, as the one that binds comes first. Outside metals each face has its own zero, its vacuum level, so a change of binding energy between faces includes that of their potentials, and spectra wouldn't show it as it stands. Members can differ in their site and coverage, and their own records have the known errors."], "members": [{"member": "amorphous InGaZnO₄ with 6.9 OH per nm²", "note": "2p3/2 of Al in AlClHO, bonded to O and Cl, and to 2 O of the surface; its sort is unchecked against measurements", "r²SCAN": 78.57, "HSE06": 78.54, "PBEsol": 78.36}, {"member": "hydroxylated hexagonal La₂O₃(0001), with 10.0 OH per nm²", "note": "2p3/2 of Al in AlClHO, bonded to O and Cl, and to 2 O of the surface; its own record has a doubt; its sort is unchecked against measurements. Its energy was slow to settle, as La₂O₃'s is without a hole too.", "r²SCAN": 77.48, "HSE06": 77.44, "PBEsol": 77.29}, {"member": "hydroxylated α-Al₂O₃(0001), with 15.3 bridging OH per nm²", "note": "2p3/2 of Al in AlClHO, bonded to O and Cl, and to 3 O of the surface; its sort is unchecked against measurements", "r²SCAN": 78.22, "HSE06": 78.16, "PBEsol": 78.0}, {"member": "α-cristobalite SiO₂(101) with 4.9 single silanols per nm²", "note": "2p3/2 of Al in AlClHO, bonded to O and Cl, and to 2 O of the surface; its sort is unchecked against measurements", "r²SCAN": 80.73, "HSE06": 80.71, "PBEsol": 80.51}], "agreement": {"margin": 0.1, "all methods": {"on_each_member's_sign": {"agree": 4, "disagree": 0}, "on_each_pair's_order": {"agree": 6, "disagree": 0}}, "HSE06 against r²SCAN": {"on_each_member's_sign": {"agree": 4, "disagree": 0}, "on_each_pair's_order": {"agree": 6, "disagree": 0}, "mean_difference": -0.0375, "mean_absolute_difference_as_percent_of_the_mean_size": 0.0, "mean_absolute_difference_in_changes_between_members_as_percent_of_their_mean_size": 1.3}, "PBEsol against r²SCAN": {"on_each_member's_sign": {"agree": 4, "disagree": 0}, "on_each_pair's_order": {"agree": 6, "disagree": 0}, "mean_difference": -0.21, "mean_absolute_difference_as_percent_of_the_mean_size": 0.3, "mean_absolute_difference_in_changes_between_members_as_percent_of_their_mean_size": 1.0}}}, {"quantity": "O 1s binding energy from the clean face's vacuum level, in eV", "methods_and_checks": ["Plane-wave PAW DFT in VASP 6.6.1, as the difference of total energies with and without a core hole, corrected on a surface for the hole's periodic images. Each functional takes the same structure, which r²SCAN+rVV10 in our DFT code relaxed, mostly from a learned potential's proposal. Each element's binding energies are tied to one measured line, so the functionals' agreement on their size shows little, and it's their changes between members that test them. The runs have a frozen core, and on our test molecules r²SCAN's 2p shifts of Al, Si, P and S were on average 6 to 7% larger than all-electron PySCF's, by up to 0.6 eV, and some metals' were off by as large a share or more. A small shift whose initial- and final-state parts nearly cancel can be off by a larger one. A member with unlike atoms of an element gives the sort that its note names. Unless the quantity names an element, that atom can be of another element from one member to the next, as the one that binds comes first. Outside metals each face has its own zero, its vacuum level, so a change of binding energy between faces includes that of their potentials, and spectra wouldn't show it as it stands. Members can differ in their site and coverage, and their own records have the known errors."], "members": [{"member": "amorphous InGaZnO₄ with 6.9 OH per nm²", "note": "1s of O in AlClHO, bonded to H and Al, and to Zn of the surface; its sort is unchecked against measurements", "r²SCAN": 536.67, "HSE06": 536.65, "PBEsol": 536.62}, {"member": "hydroxylated hexagonal La₂O₃(0001), with 10.0 OH per nm²", "note": "1s of O in AlClHO, bonded to H and Al; its own record has a doubt; its sort is unchecked against measurements. Its energy was slow to settle, as La₂O₃'s is without a hole too.", "r²SCAN": 535.63, "HSE06": 535.58, "PBEsol": 535.63}, {"member": "hydroxylated α-Al₂O₃(0001), with 15.3 bridging OH per nm²", "note": "1s of O in AlClHO, bonded to H and Al; its sort is unchecked against measurements", "r²SCAN": 535.25, "HSE06": 535.17, "PBEsol": 535.32}, {"member": "α-cristobalite SiO₂(101) with 4.9 single silanols per nm²", "note": "1s of O in AlClHO, bonded to H and Al; its sort is unchecked against measurements", "r²SCAN": 538.04, "HSE06": 538.0, "PBEsol": 538.06}], "agreement": {"margin": 0.1, "all methods": {"on_each_member's_sign": {"agree": 4, "disagree": 0}, "on_each_pair's_order": {"agree": 6, "disagree": 0}}, "HSE06 against r²SCAN": {"on_each_member's_sign": {"agree": 4, "disagree": 0}, "on_each_pair's_order": {"agree": 6, "disagree": 0}, "mean_difference": -0.0475, "mean_absolute_difference_as_percent_of_the_mean_size": 0.0, "mean_absolute_difference_in_changes_between_members_as_percent_of_their_mean_size": 2.0}, "PBEsol against r²SCAN": {"on_each_member's_sign": {"agree": 4, "disagree": 0}, "on_each_pair's_order": {"agree": 6, "disagree": 0}, "mean_difference": 0.01, "mean_absolute_difference_as_percent_of_the_mean_size": 0.0, "mean_absolute_difference_in_changes_between_members_as_percent_of_their_mean_size": 4.0}}}, {"quantity": "Cl 2p3/2 binding energy from the clean face's vacuum level, in eV", "methods_and_checks": ["Plane-wave PAW DFT in VASP 6.6.1, as the difference of total energies with and without a core hole, corrected on a surface for the hole's periodic images. Each functional takes the same structure, which r²SCAN+rVV10 in our DFT code relaxed, mostly from a learned potential's proposal. Each element's binding energies are tied to one measured line, so the functionals' agreement on their size shows little, and it's their changes between members that test them. The runs have a frozen core, and on our test molecules r²SCAN's 2p shifts of Al, Si, P and S were on average 6 to 7% larger than all-electron PySCF's, by up to 0.6 eV, and some metals' were off by as large a share or more. A small shift whose initial- and final-state parts nearly cancel can be off by a larger one. A member with unlike atoms of an element gives the sort that its note names. Unless the quantity names an element, that atom can be of another element from one member to the next, as the one that binds comes first. Outside metals each face has its own zero, its vacuum level, so a change of binding energy between faces includes that of their potentials, and spectra wouldn't show it as it stands. Members can differ in their site and coverage, and their own records have the known errors."], "members": [{"member": "amorphous InGaZnO₄ with 6.9 OH per nm²", "note": "2p3/2 of Cl in AlClHO, bonded to Al; its sort is unchecked against measurements", "r²SCAN": 203.55, "HSE06": 203.57, "PBEsol": 203.55}, {"member": "hydroxylated hexagonal La₂O₃(0001), with 10.0 OH per nm²", "note": "2p3/2 of Cl in AlClHO, bonded to Al; its own record has a doubt; its sort is unchecked against measurements. Its energy was slow to settle, as La₂O₃'s is without a hole too.", "r²SCAN": 203.0, "HSE06": 202.99, "PBEsol": 202.99}, {"member": "hydroxylated α-Al₂O₃(0001), with 15.3 bridging OH per nm²", "note": "2p3/2 of Cl in AlClHO, bonded to Al; its sort is unchecked against measurements", "r²SCAN": 202.43, "HSE06": 202.38, "PBEsol": 202.51}, {"member": "α-cristobalite SiO₂(101) with 4.9 single silanols per nm²", "note": "2p3/2 of Cl in AlClHO, bonded to Al; its sort is unchecked against measurements", "r²SCAN": 205.14, "HSE06": 205.14, "PBEsol": 205.15}], "agreement": {"margin": 0.1, "all methods": {"on_each_member's_sign": {"agree": 4, "disagree": 0}, "on_each_pair's_order": {"agree": 6, "disagree": 0}}, "HSE06 against r²SCAN": {"on_each_member's_sign": {"agree": 4, "disagree": 0}, "on_each_pair's_order": {"agree": 6, "disagree": 0}, "mean_difference": -0.01, "mean_absolute_difference_as_percent_of_the_mean_size": 0.0, "mean_absolute_difference_in_changes_between_members_as_percent_of_their_mean_size": 2.5}, "PBEsol against r²SCAN": {"on_each_member's_sign": {"agree": 4, "disagree": 0}, "on_each_pair's_order": {"agree": 6, "disagree": 0}, "mean_difference": 0.02, "mean_absolute_difference_as_percent_of_the_mean_size": 0.0, "mean_absolute_difference_in_changes_between_members_as_percent_of_their_mean_size": 3.2}}}, {"quantity": "shift from the substrate's own line, of a surface atom that the species has changed, in eV", "methods_and_checks": ["Plane-wave PAW DFT in VASP 6.6.1, as the difference of total energies with and without a core hole, corrected on a surface for the hole's periodic images. Each functional takes the same structure, which r²SCAN+rVV10 in our DFT code relaxed, mostly from a learned potential's proposal. Each element's binding energies are tied to one measured line, so the functionals' agreement on their size shows little, and it's their changes between members that test them. The runs have a frozen core, and on our test molecules r²SCAN's 2p shifts of Al, Si, P and S were on average 6 to 7% larger than all-electron PySCF's, by up to 0.6 eV, and some metals' were off by as large a share or more. A small shift whose initial- and final-state parts nearly cancel can be off by a larger one. A member with unlike atoms of an element gives the sort that its note names. Unless the quantity names an element, that atom can be of another element from one member to the next, as the one that binds comes first. Outside metals each face has its own zero, its vacuum level, so a change of binding energy between faces includes that of their potentials, and spectra wouldn't show it as it stands. Members can differ in their site and coverage, and their own records have the known errors."], "members": [{"member": "amorphous InGaZnO₄ with 6.9 OH per nm²", "note": "1s of surface O bonded to 2 Zn, and to Al of the species; its sort is unchecked against measurements", "r²SCAN": 0.24, "HSE06": 0.2, "PBEsol": 0.26}, {"member": "hydroxylated hexagonal La₂O₃(0001), with 10.0 OH per nm²", "note": "1s of surface O bonded to 3 La, and to Al of the species; its own record has a doubt; its sort is unchecked against measurements. Its energy was slow to settle, as La₂O₃'s is without a hole too.", "r²SCAN": 0.75, "HSE06": 0.77, "PBEsol": 0.66}, {"member": "hydroxylated α-Al₂O₃(0001), with 15.3 bridging OH per nm²", "note": "1s of surface O bonded to 2 Al, and to Al of the species; its sort is unchecked against measurements", "r²SCAN": -0.19, "HSE06": -0.2, "PBEsol": -0.19}, {"member": "α-cristobalite SiO₂(101) with 4.9 single silanols per nm²", "note": "1s of surface O bonded to Si, and to Al of the species; its sort is unchecked against measurements", "r²SCAN": -0.88, "HSE06": -0.9, "PBEsol": -0.84}], "agreement": {"margin": 0.1, "all methods": {"on_each_member's_sign": {"agree": 4, "disagree": 0}, "on_each_pair's_order": {"agree": 6, "disagree": 0}}, "HSE06 against r²SCAN": {"on_each_member's_sign": {"agree": 4, "disagree": 0}, "on_each_pair's_order": {"agree": 6, "disagree": 0}, "mean_difference": -0.0125, "mean_absolute_difference_as_percent_of_the_mean_size": 4.4, "mean_absolute_difference_in_changes_between_members_as_percent_of_their_mean_size": 3.6}, "PBEsol against r²SCAN": {"on_each_member's_sign": {"agree": 4, "disagree": 0}, "on_each_pair's_order": {"agree": 6, "disagree": 0}, "mean_difference": -0.0075, "mean_absolute_difference_as_percent_of_the_mean_size": 7.3, "mean_absolute_difference_in_changes_between_members_as_percent_of_their_mean_size": 7.7}}}]}